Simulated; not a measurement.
{"material": "amorphous In₅₈Zn₄₂ oxide", "family": "amorphous oxide semiconductors", "design": {"base": "In", "second": "Zn", "second_percent": 42, "third": null, "third_percent": 0, "fourth": null, "fourth_percent": 0}, "nominal_atomic_percent": {"In": 25.33, "O": 56.33, "Zn": 18.34}, "method": "One cell of this glass, which learned potentials quenched from the melt and DFT then relaxed. One cell's values scatter about the glass's. Springs kept the hot anions from pairing. So fast a quench leaves more disorder than a real glass has, and the composition may really crystallise or unmix. VASP then calculated the cells in r²SCAN+rVV10 at one k-point, without spin. A cell counts as relaxed if no force is over 0.15 eV/Å. A learned potential proposes how the ions follow a strain or a field, and directions in which it slides are pinned. That can leave one cell's modulus a fifth too high. The moduli are Voigt's averages, an upper bound. Neighbours are counted within 1.32 times the cation's usual distance to its three nearest anions, and their means are over the cations. The mean bond length averages each kind of bond's median. The formation energy is from the elements' crystals and molecules, whose runs had their own cutoff and k-meshes, with no correction. The electrons' responses are plain r²SCAN's. ε∞ is from our DFT code, by perturbation theory on a 3×3×3 mesh, with the cells as VASP had relaxed them. The ions' part of κ is VASP's, with Born charges from a finite field at one k-point. The spectrum is VASP's, of independent electrons on a 3×3×3 mesh, with the empty bands raised by HSE06's shift. Tauc's line is fitted where α is 30,000 to 200,000 per cm, and no gap is given where it ends well below the cells' lowest transitions. The index is at 633 nm, from our DFT code's ε∞, with that spectrum's dispersion.", "check_against_measurements": {"summary": "Against measurements on dense films and bulk glasses of oxides and oxynitrides, this method's mean error, and its root-mean-square error in a change, were: density 1% low and 5% (45 cases); Young's modulus 18% low and 21% (29 cases); index 1% high and 3% (34 cases); dielectric constant κ 3% low and 37% (76 cases); Tauc gap 13% low and 23% (31 cases, and 1 with no value). Over amorphous materials of all sorts, they were 1% high and 2% for 50 bond lengths, and 1% high and 13% for 53 coordination numbers. No formation energy or thermal conductivity was compared. Those cases had ε∞ from VASP's finite field at one k-point, so the index and κ with our DFT code's ε∞ haven't been compared with measurements.", "properties": {"density": {"bar": "met", "least_change_taken_as_resolved": "12%"}, "Young's modulus": {"bar": "missed, with an error in a change of 21% (23% among films), against a bar of 11% and 64% for predicting no change", "least_change_taken_as_resolved": "26%"}, "refractive index": {"bar": "missed, with an error in a change of 4.1% among films, against a bar of 3.5% and 19% for predicting no change", "least_change_taken_as_resolved": "7%"}, "dielectric constant κ": {"bar": "missed, with an error in a change of 37% (45% among films), against a bar of 15% and 90% for predicting no change", "least_change_taken_as_resolved": "57%"}, "mean bond length": {"bar": "missed, with an error in a change of 2.7% among films, against a bar of 2% and 22% for predicting no change", "least_change_taken_as_resolved": "4%"}, "mean coordination number": {"bar": "missed, with an error in a change of 13% (15% among films), against a bar of 10% and 69% for predicting no change", "least_change_taken_as_resolved": "17%"}}}, "atoms_in_the_cell": {"In": 26, "O": 58, "Zn": 19}, "density_g_per_cm3": 6.705, "youngs_modulus_gpa": 125.029, "mean_coordination": 5.178, "mean_bond_length_angstrom": 2.11, "formation_energy_ev_per_atom": -1.728, "static_dielectric_constant": 16.162, "refractive_index": 2.219, "bulk_modulus_gpa": 124.651, "shear_modulus_gpa": 46.904, "electronic_dielectric_constant": 4.588, "hse06_gap_between_levels_at_gamma_ev": 2.103, "failures": [], "structure_from_the_learned_potential": {"cubic_cell_side_angstrom": 10.884, "positions_angstrom": {"In": [[8.315, 0.63, 2.965], [1.644, 7.499, 7.349], [2.222, 7.871, 1.355], [5.083, 3.894, 5.105], [10.883, 2.563, 0.549], [2.691, 4.085, 1.793], [0.152, 3.236, 3.61], [6.195, 0.147, 5.385], [6.55, 10.05, 8.952], [7.575, 8.484, 3.603], [5.191, 2.392, 8.16], [10.658, 10.82, 4.887], [5.25, 7.97, 6.142], [5.125, 6.453, 2.538], [2.394, 5.68, 4.737], [9.963, 1.896, 8.45], [3.696, 10.529, 7.579], [8.154, 2.986, 5.775], [5.045, 9.629, 1.608], [10.227, 5.093, 7.096], [7.574, 1.431, 10.883], [7.4, 6.988, 0.182], [8.81, 8.48, 7.248], [5.157, 4.548, 10.785], [1.675, 2.792, 6.5], [10.422, 6.172, 2.084]], "O": [[0.826, 6.666, 0.368], [4.064, 4.914, 3.593], [0.231, 6.348, 8.505], [3.89, 0.438, 2.002], [3.947, 3.794, 9.058], [9.2, 2.759, 10.362], [0.668, 6.294, 5.812], [8.964, 0.054, 0.988], [4.358, 9.934, 5.531], [7.185, 4.217, 4.297], [3.219, 4.419, 6.231], [9.002, 6.807, 3.756], [3.082, 7.514, 5.672], [8.843, 3.524, 7.723], [6.134, 7.086, 4.328], [2.031, 9.431, 8.229], [1.949, 2.617, 4.523], [7.541, 8.262, 8.973], [5.628, 6.073, 6.927], [1.444, 2.239, 1.944], [4.999, 1.826, 4.436], [0.354, 0.874, 9.883], [9.36, 9.652, 3.537], [9.746, 4.115, 2.046], [1.26, 5.042, 3.057], [3.207, 0.932, 9.525], [8.057, 1.038, 5.129], [6.495, 10.33, 3.265], [3.765, 8.214, 2.787], [0.081, 0.933, 6.771], [5.903, 0.041, 10.805], [1.573, 3.891, 10.786], [3.676, 5.845, 1.016], [6.463, 3.01, 9.844], [6.239, 3.279, 6.668], [10.135, 3.745, 5.433], [6.631, 5.271, 1.408], [4.389, 2.975, 1.126], [1.84, 10.596, 4.201], [7.157, 2.154, 1.997], [10.584, 9.0, 6.108], [1.145, 9.861, 1.076], [10.168, 9.02, 8.917], [5.756, 0.5, 7.552], [0.672, 7.834, 2.947], [0.765, 3.378, 8.202], [8.501, 5.878, 9.65], [3.564, 8.944, 0.043], [4.888, 8.865, 8.158], [9.303, 7.686, 0.886], [6.421, 8.057, 1.684], [8.325, 0.453, 9.043], [10.222, 1.345, 3.429], [7.207, 9.083, 5.939], [2.916, 6.529, 8.74], [8.54, 6.419, 6.727], [5.702, 6.363, 9.849], [3.33, 1.544, 6.817]], "Zn": [[1.583, 5.555, 9.814], [10.149, 7.249, 9.97], [2.953, 9.014, 4.368], [10.293, 9.223, 1.841], [7.024, 6.38, 8.247], [9.723, 10.369, 10.219], [8.069, 4.073, 9.452], [4.245, 1.216, 0.2], [7.686, 5.96, 5.015], [2.272, 2.683, 9.402], [4.246, 7.682, 9.623], [7.782, 4.03, 2.384], [10.582, 7.617, 4.648], [3.204, 1.099, 4.769], [0.354, 10.213, 7.786], [5.276, 1.879, 2.552], [4.065, 5.31, 7.767], [1.88, 0.365, 2.295], [2.018, 10.322, 10.23]]}}, "structure_relaxed_by_dft": {"cubic_cell_side_angstrom": 10.848, "positions_angstrom": {"In": [[8.286, 0.629, 2.955], [1.619, 7.486, 7.323], [2.225, 7.83, 1.345], [5.056, 3.893, 5.101], [10.83, 2.55, 0.564], [2.676, 4.069, 1.786], [0.151, 3.23, 3.6], [6.181, 0.144, 5.37], [6.536, 10.007, 8.913], [7.562, 8.444, 3.567], [5.151, 2.381, 8.136], [10.61, 10.796, 4.879], [5.229, 7.941, 6.108], [5.108, 6.429, 2.527], [2.38, 5.676, 4.713], [9.925, 1.9, 8.421], [3.691, 10.495, 7.551], [8.116, 2.975, 5.759], [5.031, 9.602, 1.607], [10.191, 5.067, 7.087], [7.541, 1.421, 10.844], [7.381, 6.975, 0.162], [8.793, 8.455, 7.238], [5.132, 4.529, 10.745], [1.664, 2.786, 6.473], [10.384, 6.152, 2.077]], "O": [[0.822, 6.636, 0.367], [4.044, 4.894, 3.572], [0.226, 6.334, 8.473], [3.875, 0.439, 2.009], [3.915, 3.79, 9.04], [9.157, 2.742, 10.329], [0.656, 6.266, 5.794], [8.948, 0.06, 0.985], [4.334, 9.914, 5.505], [7.146, 4.195, 4.281], [3.191, 4.412, 6.209], [8.972, 6.775, 3.738], [3.07, 7.495, 5.66], [8.795, 3.516, 7.7], [6.117, 7.069, 4.306], [2.031, 9.403, 8.208], [1.951, 2.609, 4.496], [7.527, 8.22, 8.969], [5.611, 6.033, 6.868], [1.442, 2.229, 1.941], [4.997, 1.827, 4.442], [0.371, 0.879, 9.834], [9.336, 9.617, 3.537], [9.709, 4.097, 2.025], [1.246, 5.031, 3.041], [3.217, 0.924, 9.481], [8.053, 1.022, 5.126], [6.475, 10.291, 3.256], [3.762, 8.184, 2.781], [0.084, 0.957, 6.741], [5.884, 0.027, 10.773], [1.549, 3.867, 10.756], [3.654, 5.842, 1.001], [6.424, 2.987, 9.818], [6.215, 3.268, 6.66], [10.092, 3.733, 5.413], [6.603, 5.256, 1.392], [4.372, 2.968, 1.129], [1.81, 10.56, 4.195], [7.135, 2.142, 1.989], [10.565, 8.979, 6.106], [1.144, 9.821, 1.058], [10.151, 8.987, 8.892], [5.744, 0.499, 7.526], [0.699, 7.8, 2.949], [0.747, 3.393, 8.17], [8.496, 5.852, 9.629], [3.565, 8.914, 0.042], [4.881, 8.823, 8.116], [9.268, 7.675, 0.9], [6.404, 8.032, 1.664], [8.31, 0.439, 8.997], [10.187, 1.346, 3.403], [7.189, 9.055, 5.938], [2.895, 6.518, 8.707], [8.514, 6.401, 6.713], [5.689, 6.321, 9.79], [3.318, 1.55, 6.802]], "Zn": [[1.572, 5.519, 9.769], [10.13, 7.228, 9.95], [2.919, 8.982, 4.346], [10.27, 9.199, 1.839], [7.004, 6.337, 8.198], [9.707, 10.33, 10.188], [8.026, 4.059, 9.433], [4.226, 1.218, 0.206], [7.655, 5.933, 5.007], [2.248, 2.661, 9.374], [4.238, 7.649, 9.583], [7.753, 4.022, 2.376], [10.549, 7.595, 4.639], [3.201, 1.08, 4.744], [0.362, 10.206, 7.768], [5.259, 1.884, 2.557], [4.047, 5.301, 7.743], [1.867, 0.363, 2.288], [2.027, 10.266, 10.183]]}}, "run_times": ["melt and quench on the learned potential PET-MAD-S 1.6 (101 atoms): 3,368 s on 16 vCPUs (AMD EPYC).", "r²SCAN response to a field in our DFT code, 4 runs (101 to 103 atoms): 28 to 36 s each on one H100."]}